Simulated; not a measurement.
{"formula": "Bi2SbTe3", "space_group": "P-3m1", "property": "Bader charges", "method": {"name": "r²SCAN+rVV10, with Bader's analysis of the density", "program": "our DFT code", "known_error": "In our tests on over 100 crystals, our DFT code's and VASP's mean charges of an element differed by 0.01 e in the median, and by about 0.3 e at most, in perchlorates, where our DFT code's match a calculation with all the electrons."}, "notes": ["Sites are numbered by element in the order of the structure's list, and are given only where an element's atoms differ by 0.05 e or more.", "A Bader charge is not an oxidation state: in a salt it's usually smaller, and in an alloy it also counts how the atoms share the space.", "Our own script averages the atoms' charges, and gives any maximum of the density on a bond between two like atoms of a non-metal or metalloid to those atoms.", "Electrons between the atoms, as in an electride, count as an atom's unless the density has a maximum there.", "The values leave out spin–orbit coupling."], "caution": "The crystal's structure or ground state is in some doubt; see the notes after the results.", "values": {"mean_charges_e": {"Bi": 0.4, "Sb": 0.59, "Te": -0.47}, "charges_of_unlike_sites_e": {"Bi1": 0.74, "Bi2": 0.07, "Te1": -0.39, "Te2": -0.58, "Te3": -0.42}, "mean_basin_volumes_Å3": {"Bi": 31.4, "Sb": 26.3, "Te": 38.3}}, "structure": {"cell": {"a": 4.38, "c": 24.576}, "sites": [["Bi", "2c", 0, 0, 0.1297], ["Bi", "2d", "1/3", "2/3", 0.4659], ["Sb", "2d", "1/3", "2/3", 0.7086], ["Te", "2c", 0, 0, 0.359], ["Te", "2d", "1/3", "2/3", 0.2132], ["Te", "2d", "1/3", "2/3", 0.9404]], "relaxed_in": "r²SCAN+rVV10", "starting_structure": "a calculated one from the Open Quantum Materials Database"}, "ground_state": {"method": "r²SCAN+rVV10", "program": "our DFT code", "energy_above_hull_meV_per_atom": 56, "magnetic_order": "none"}, "notes_on_the_results": {"notes": ["The remaining notes are on the crystal's structure and ground state.", "Another structure of this formula, one from OQMD in space group P-3m1 too but with its atoms arranged differently, lies 49 meV per atom below the crystal.", "The ground state's bands, in r²SCAN+rVV10, touch or overlap only slightly, and that functional can close a real gap.", "Spin–orbit coupling takes the ground state's density of states at the Fermi level from 0.02 to 0.07 per eV per atom."]}, "run_times": {"this_property": ["Our DFT code, r²SCAN+rVV10 single point with Bader charges (12 atoms, 144 k-points): 37 s on 4 vCPUs (AMD EPYC)."]}}